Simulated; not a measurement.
{"formula": "Gd3Bi2O8", "space_group": "Cm", "property": "phonon spectrum", "method": {"name": "harmonic phonons by finite displacements in r²SCAN", "program": "Our DFT code for the forces and phonopy 4.13 for the interpolation, with our own scripts for the force constants and sums", "known_error": "In our tests of r²SCAN, 11 of 136 crystals with a measured structure had an imaginary mode, and in 7 crystals whose lowest mode was at 20i to 73i cm⁻¹, VASP's lay within 9 cm⁻¹ of it."}, "notes": ["The force constants are from frozen waves at 8 distinct wavevectors, on a superlattice that is at least 7 Å across.", "Its magnetic state has less symmetry than its space group, as has any distortion that comes with it, which can split modes, and where it makes two kinds of one named point, the softer is listed.", "The zone's boundary is listed only where a wave doubles the cell.", "r²SCAN can invent an imaginary mode in a magnetic metal: in our test it gave a stable ferromagnet (hcp Co) a large one, in two programs.", "The k-points can move a metal's low modes far: in our tests a denser mesh raised one by half in one metal, and made a large imaginary one real in another.", "The dispersion's lines are in the reciprocal axes of the conventional cell, and run from Γ up to the wave that doubles the primitive cell. A point with * is interpolated, which is least sure for the lowest branches, and can make a real mode imaginary. On a superlattice under 10 Å across, a low mode with * can be off by half or more, as one was in our test of HfVGe. The moments make some equivalent directions unlike. Each line is only one of those, and its indices don't say which. Without the LO–TO splitting, its longitudinal modes may be too low at ζ = 0, and any interpolated point is less sure.", "A negative frequency is an imaginary one.", "Wavevectors q are in the reciprocal axes of the conventional cell.", "The vibrations are calculated without spin–orbit coupling, which can shift them with such heavy atoms.", "The remaining notes are on the crystal's structure and ground state.", "r²SCAN can choose the wrong magnetic order, or give one to a crystal that really has none."], "caution": "Some of these results are doubtful; see the notes after them.", "structure": {"cell": {"a": 13.106, "b": 3.735, "c": 9.614, "beta": 120.55}, "sites": [["Gd", "2a", 0, 0, 0], ["Gd", "2a", 0.1675, 0, 0.7516], ["Gd", "2a", 0.5544, 0, 0.374], ["Bi", "2a", 0.3813, 0, 0.6203], ["Bi", "2a", 0.7773, 0, 0.1812], ["O", "2a", 0.1714, 0, 0.5049], ["O", "2a", 0.1973, 0, 0.0166], ["O", "2a", 0.3558, 0, 0.3378], ["O", "2a", 0.3719, 0, 0.8584], ["O", "2a", 0.5814, 0, 0.6367], ["O", "2a", 0.6045, 0, 0.1678], ["O", "2a", 0.9485, 0, 0.1954], ["O", "2a", 0.9749, 0, 0.7411]], "relaxed_in": "r²SCAN", "starting_structure": "a calculated one from the Materials Project"}, "values": {"has_imaginary_modes": true, "most_imaginary_frequency_cm-1": -422, "most_imaginary_at": "q = (1/2, 1/2, 0)", "highest_frequency_cm-1": 607, "optical_frequencies_at_gamma_cm-1": [29, 53, 69, 87, 91, 102, 108, 110, 126, 136, 148, 168, 176, 209, 222, 258, 260, 278, 287, 296, 298, 311, 332, 336, 348, 363, 381, 394, 401, 405, 438, 466, 489, 506, 510, 562], "frequencies_at_zone_boundary_cm-1": {"q = (1/2, 1/2, 0)": [-422, 28, 60, 80, 88, 96, 106, 110, 113, 116, 118, 139, 142, 160, 169, 173, 199, 226, 238, 255, 263, 268, 274, 298, 304, 308, 313, 336, 343, 364, 377, 390, 404, 418, 428, 488, 508, 528, 607], "q = (1/2, 1/2, 1/2)": [-420, 26, 57, 76, 87, 99, 103, 107, 114, 120, 124, 134, 145, 160, 168, 173, 201, 217, 234, 245, 257, 275, 281, 291, 300, 313, 330, 339, 345, 362, 371, 395, 407, 410, 426, 492, 506, 528, 607], "q = (1, 0, 1/2)": [11, 49, 55, 66, 68, 74, 79, 89, 98, 108, 118, 120, 125, 145, 169, 186, 224, 233, 255, 256, 262, 270, 302, 308, 337, 341, 345, 347, 372, 382, 404, 409, 411, 427, 459, 498, 505, 508, 543], "q = (1, 0, 0)": [26, 35, 56, 64, 72, 79, 81, 90, 94, 102, 128, 133, 140, 142, 154, 185, 221, 243, 247, 253, 270, 275, 301, 306, 320, 336, 341, 350, 377, 390, 398, 410, 416, 429, 454, 480, 508, 523, 541], "q = (0, 0, 1/2)": [32, 37, 45, 48, 50, 72, 81, 87, 94, 104, 108, 135, 136, 142, 162, 175, 216, 244, 248, 266, 285, 289, 298, 302, 309, 321, 350, 351, 372, 386, 401, 403, 404, 427, 452, 489, 507, 510, 562]}, "dispersion_cm-1": {"(ζ, 0, 0)": {"ζ = 0": [0, 0, 0, 29, 53, 69, 87, 91, 102, 107, 110, 126, 136, 148, 168, 176, 209, 222, 258, 260, 278, 287, 296, 298, 311, 332, 337, 348, 363, 381, 394, 401, 405, 438, 466, 489, 506, 510, 562], "ζ = 1/4*": [-7, 20, 34, 37, 54, 69, 87, 88, 99, 107, 111, 127, 138, 149, 166, 177, 218, 222, 257, 261, 277, 286, 290, 301, 315, 329, 335, 348, 364, 380, 396, 402, 406, 438, 465, 486, 510, 510, 559], "ζ = 1/2*": [9, 37, 39, 60, 65, 72, 84, 84, 96, 105, 111, 131, 137, 149, 164, 180, 219, 235, 252, 262, 275, 276, 294, 304, 322, 327, 336, 347, 370, 382, 397, 406, 410, 438, 456, 487, 509, 515, 552], "ζ = 1": [26, 35, 56, 64, 72, 79, 81, 90, 94, 102, 128, 133, 140, 142, 154, 185, 221, 243, 247, 253, 270, 275, 301, 306, 320, 336, 341, 350, 377, 390, 398, 410, 416, 429, 454, 480, 508, 523, 541]}, "(0, ζ, 0)": {"ζ = 0": [0, 0, 0, 29, 53, 69, 87, 91, 102, 107, 110, 126, 136, 148, 168, 176, 209, 222, 258, 260, 278, 287, 296, 298, 311, 332, 337, 348, 363, 381, 394, 401, 405, 438, 466, 489, 506, 510, 562], "ζ = 1/2*": [-418, 20, 57, 80, 85, 97, 102, 105, 116, 118, 124, 129, 142, 158, 167, 179, 198, 225, 243, 246, 260, 270, 277, 294, 308, 308, 312, 336, 344, 363, 377, 390, 403, 420, 429, 490, 506, 528, 607], "ζ = 1": [26, 35, 56, 64, 72, 79, 81, 90, 94, 102, 128, 133, 140, 142, 154, 185, 221, 243, 247, 253, 270, 275, 301, 306, 320, 336, 341, 350, 377, 390, 398, 410, 416, 429, 454, 480, 508, 523, 541]}, "(0, 0, ζ)": {"ζ = 0": [0, 0, 0, 29, 53, 69, 87, 91, 102, 107, 110, 126, 136, 148, 168, 176, 209, 222, 258, 260, 278, 287, 296, 298, 311, 332, 337, 348, 363, 381, 394, 401, 405, 438, 466, 489, 506, 510, 562], "ζ = 1/4*": [17, 25, 37, 47, 50, 64, 80, 87, 104, 105, 111, 131, 137, 142, 165, 175, 212, 237, 253, 265, 284, 286, 297, 298, 309, 327, 342, 349, 368, 383, 396, 402, 405, 429, 466, 486, 506, 510, 563], "ζ = 1/2": [32, 37, 45, 48, 50, 72, 81, 87, 94, 104, 108, 135, 136, 142, 162, 175, 216, 244, 248, 266, 285, 289, 298, 302, 309, 321, 350, 351, 372, 386, 401, 403, 404, 427, 452, 489, 507, 510, 562]}}, "density_of_states": {"bin_width_cm-1": 40, "percent_of_modes": [1, 9, 13, 10, 6, 5, 9, 9, 8, 8, 7, 3, 5, 3, 1, 1], "percent_imaginary": 2.4}, "mean_frequency_cm-1": null, "zero_point_energy_meV_per_atom": null, "vibrational_entropy_J_per_K_mol_atoms": null, "isochoric_heat_capacity_J_per_K_mol_atoms": null}, "ground_state": {"method": "r²SCAN", "program": "our DFT code", "energy_above_hull_meV_per_atom": 98, "magnetic_order": "antiferromagnetic"}, "notes_on_the_results": {"notes": ["With so small a gap the electrons are smeared by 0.15 eV, as a metal's are, which can put some of them across it.", "The band gap in r²SCAN is too small for Born charges, so the LO–TO splitting is left out near Γ, and the top of each band of modes may be too low. So may the highest frequency, and any gap between the bands may be too wide or not be real.", "There are imaginary modes at 4 of the 8 wavevectors that were calculated. The lowest calculated mode is 422i cm⁻¹ at q = (1/2, 1/2, 0). It has 99% of its kinetic energy on O. O moves furthest. So the crystal, as calculated, would distort at 0 K.", "The sums over the modes don't count as values, since they need every mode to be real. With every imaginary mode, which is 2.4% of all, taken as a real one of the same size, the sums over the zone give a mean frequency of 260 cm⁻¹, a zero-point energy of 48.4 meV per atom, and at 298 K an entropy of 26.4 and a heat capacity of 21.3 J/(K·mol of atoms). The lowest gap in the spectrum runs from 186 to 194 cm⁻¹.", "It's calculated as a metal, without LO–TO splitting, so if the real crystal has a gap, the top of each band of modes may be too low.", "The forces are those of its calculated antiferromagnetic order at 0 K.", "The remaining notes are on the crystal's structure and ground state.", "The ground state's band edges weren't searched for again with spin–orbit coupling, so its gap with that may be too wide.", "In r²SCAN, a gap as narrow as this crystal's is often half the real one, or less."]}, "run_times": {"this_property": ["Our DFT code, r²SCAN single point, 352 runs (spin-polarised): from 49 s (26 atoms, 120 k-points) to 9.4 min (52 atoms, 60 k-points) on 16 vCPUs, summing to 17 h.", "phonopy, phonon spectrum and thermal properties from given force constants (13 atoms): 3 s on 4 vCPUs (AMD EPYC).", "phonopy, phonon density of states from given force constants (13 atoms): 2 s on 4 vCPUs (AMD EPYC).", "phonopy, phonon dispersion from given force constants (13 atoms): 2 s on 4 vCPUs (AMD EPYC).", "Together these used 271 vCPU-hours."]}}